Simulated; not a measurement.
{"formula": "V2GeC", "space_group": "P6_3/mmc", "property": "surface energy and work function", "of": {"face": "(1 0 -1 0)", "termination": "Ge (out of V2Ge), with 2 V (out of V2Ge) at 0.87 Å and 2 C at 1.73 Å beneath it as cut"}, "method": {"name": "r²SCAN on a slab", "program": "dft", "known_error": "In our r²SCAN tests, work functions were 0.2 eV too low on average and up to 0.7 (37 faces of 16 crystals), and five elements' mean surface energies within 21% of measurement; compounds' are untested."}, "notes": ["The surface stress is rough: in our test on one face of a metal, it went from 0.8 to 1.9 N/m with the mesh and the thickness.", "The cut isn't flat, but goes round some atoms.", "The cut breaks 33.2 V–V (2.75 to 3.00 Å), 11.1 V–C (2.04 Å) and 11.1 V–Ge (2.60 Å) bonds per nm², for the two new faces together.", "The slab is bare and stoichiometric. A learned potential (PET-OMat) chose its cut and starting positions, from which r²SCAN relaxed it. A reconstruction may have been missed, and no other thickness was tried."], "structure": {"cell": {"a": 3.001, "c": 12.031}, "sites": [["V", "4f", "1/3", "2/3", 0.5888], ["Ge", "2c", "1/3", "2/3", 0.25], ["C", "2a", 0, 0, 0]], "relaxed_in": "r²SCAN", "starting_structure": "a calculated one from the Materials Project", "slab": {"atoms": 32, "thickness_A": 10.4, "surface_cell": {"a": 3.0, "b": 12.03, "gamma": 90.0}}}, "values": {"surface_energy_J_per_m2": 1.86, "work_function_eV": 4.05, "tensile_surface_stress_averaged_over_directions_N_per_m": 2.3, "outer_atoms_move_out_from_slab_middle_A": {"Ge": -0.04}}, "ground_state": {"method": "r²SCAN", "program": "dft", "energy_above_hull_meV_per_atom": 0, "magnetic_order": "none"}, "run_times": {"this_property": ["The learned potential PET-OMat, first guess at the structure, which DFT may not use (8 atoms): 9 s on 4 vCPUs (AMD EPYC).", "The learned potential PET-OMat, screening and relaxations of candidate slabs, 3 runs (at most 112 atoms): from 23 s (1 face) to 3.6 min (13 faces) on 16 vCPUs (AMD EPYC), summing to 5.4 min.", "r²SCAN relaxation in a fixed cell, 2 runs (cell with vacuum, 5 steps): 10 s (8 atoms, 144 k-points) and 87 s (32 atoms, 36 k-points) on 4 vCPUs.", "r²SCAN relaxation in a fixed cell (40 atoms, 36 k-points, cell with vacuum, 6 steps): 6 s on one H100 GPU.", "r²SCAN single point, 5 runs: from 22 s (8 atoms, 324 k-points, cell with vacuum) to 3.3 min (32 atoms, 90 k-points, cell with vacuum) on 4 vCPUs, summing to 8.9 min.", "r²SCAN single point (40 atoms, 90 k-points, cell with vacuum): 6 s on one H100 GPU.", "Together these used 2.2 vCPU-hours and 13 s of an H100.", "These runs were for 3 cuts of its faces together."]}}